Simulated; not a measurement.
{"formula": "HfZrMnSi2", "space_group": "C2/m", "property": "relaxed structure and formation energy", "method": {"name": "r²SCAN", "program": "dft", "known_error": "On magnetic metals in our tests, it missed measured formation enthalpies by 0.08 eV per atom and volumes by 2% on average. Its competing phases and elements may have used any of our builds. Put on one zero, their energies agreed within 0.13 meV per atom in nine of ten, but about one magnetic run in fifty ended in another state."}, "notes": ["A learned potential took the relaxation's first steps, and DFT finished it. No distortion of lower symmetry was looked for, except any that an order of spins or orbitals brings, so the crystal may be unstable against one.", "The values with spin–orbit coupling rest on a further run, with no atom moved and the spins started along c. All the others leave it out.", "The hull is built from a list of measured and predicted phases of these elements, in the same method. Most of those were relaxed by a learned potential and then loosely by DFT, which in a few left the potential's cell as it was.", "In our tests the cohesive energies of 22 transition metals missed by 0.4 eV per atom on average, and a compound carries its elements' errors in proportion.", "The states at the Fermi level are averaged over about 0.1 eV.", "A label such as Si1 counts that element's sites, in the structure's order.", "Our list of phases has no other structure of this formula, so none was compared.", "r²SCAN can give a metal moments that are too large, or that the real one lacks, and can choose the wrong order."], "values": {"formation_energy_eV_per_atom": -0.782, "energy_above_hull_meV_per_atom": 44, "cohesive_energy_eV_per_atom": 5.71, "band_gap_eV": 0.0, "states_at_fermi_level_per_eV_per_atom": 0.44, "unenhanced_sommerfeld_coefficient_mJ_per_K2_per_mol_of_atoms": 1.05, "density_g_per_cm3": 7.68, "volume_Å3_per_atom": 16.48, "magnetic_order": "antiferromagnetic", "kind_of_order_is_decided_in_this_method": true, "net_moment_μB_per_formula_unit": 0.0, "formation_energy_with_spin_orbit_eV_per_atom": -0.783, "band_gap_with_spin_orbit_eV": 0.0, "states_at_fermi_level_with_spin_orbit_per_eV_per_atom": 0.45, "dimensions_of_bonding": 3, "is_polar": false, "nearest_neighbours_Å": {"Mn–Si": 2.34, "Si–Si": 2.37, "Hf–Si": 2.71, "Zr–Si": 2.75}, "neighbours": {"Hf": "6 Si (2 at 2.71, 2 at 2.77 and 2 at 2.81 Å), 4 Mn (2 at 2.89, 1 at 2.97 and 1 at 3.06 Å), 1 Hf at 3.30 Å and 4 Zr (2 at 3.37, 1 at 3.55 and 1 at 3.59 Å) [1 more Si at 3.50 Å]", "Zr": "6 Si at 2.75 to 2.95 Å, 2 Mn at 3.08 Å, 4 Hf (2 at 3.37, 1 at 3.55 and 1 at 3.59 Å) and 3 Zr (2 at 3.38 and 1 at 3.49 Å)", "Mn": "4 Si (2 at 2.34, 1 at 2.43 and 1 at 2.49 Å), 4 Hf (2 at 2.89, 1 at 2.97 and 1 at 3.06 Å), 2 Mn at 2.90 Å and 2 Zr at 3.08 Å", "Si1": "3 Mn (2 at 2.34 and 1 at 2.43 Å), 1 Si at 2.37 Å, 1 Zr at 2.75 Å and 4 Hf (2 at 2.77 and 2 at 2.81 Å)", "Si2": "1 Si at 2.42 Å, 1 Mn at 2.49 Å, 2 Hf at 2.71 Å and 5 Zr (2 at 2.79, 2 at 2.92 and 1 at 2.95 Å)"}, "lowest_mixture_of_other_formulas": [{"formula": "HfMnSi", "space_group": "Pnma", "share_of_atoms": 0.6, "formation_energy_eV_per_atom": -0.723, "structure_is_from": "the Materials Project"}, {"formula": "ZrSi", "space_group": "Cmcm", "share_of_atoms": 0.4, "formation_energy_eV_per_atom": -0.98, "structure_is_from": "the Materials Project"}], "energy_above_that_mixture_meV_per_atom": 44}, "structure": {"cell": {"a": 10.312, "b": 3.826, "c": 9.523, "beta": 118.71}, "sites": [["Hf", "4i", -0.0071, 0, 0.3234], ["Zr", "4i", 0.193, 0, 0.1065], ["Mn", "4i", 0.2783, 0, 0.6259], ["Si", "4i", 0.369, 0, 0.4331], ["Si", "4i", 0.484, 0, 0.118]], "relaxed_in": "r²SCAN", "before_relaxation": {"source": "a calculated one from the Open Quantum Materials Database", "space_group": "C2/m", "cell": {"a": 9.885, "b": 3.893, "c": 9.493, "beta": 118.27}, "sites": [["Hf", "4i", 0.0005, 0, 0.3272], ["Zr", "4i", 0.1897, 0, 0.1047], ["Mn", "4i", 0.2771, 0, 0.6283], ["Si", "4i", 0.3559, 0, 0.4317], ["Si", "4i", 0.4886, 0, 0.1237]]}}, "notes_on_the_results": {"notes": ["The formation energy is relative to hcp Hf, ω-Zr (lower in r²SCAN than its usual form), antiferromagnetic δ-Mn (lower in r²SCAN than its usual form) and diamond Si."]}, "run_times": {"relaxation_and_ground_state": ["The learned potential PET-OMat, first guess at the structure, which DFT may not use (10 atoms): 13 s on 4 vCPUs (AMD EPYC).", "r²SCAN single point, 2 runs (10 atoms): 10 s (225 k-points, light settings) and 13 s (64 k-points, spin-polarised) on 4 vCPUs (AMD EPYC).", "r²SCAN single point, 25 runs (spin-polarised): from 9 s (10 atoms, 240 k-points, light settings) to 34 s (20 atoms, 320 k-points) on 16 vCPUs (AMD EPYC), summing to 7.5 min.", "r²SCAN relaxation, 4 runs: from 16 s (10 atoms, 240 k-points, 7 steps) to 60 s (20 atoms, 128 k-points, spin-polarised, 7 steps) on 16 vCPUs (AMD EPYC), summing to 2.3 min.", "r²SCAN single point with band energies (20 atoms, 320 k-points, bands at 216 k-points, spin-polarised): 70 s on 16 vCPUs (AMD EPYC).", "r²SCAN single point with density of states (20 atoms, 72 k-points, 576-point k-mesh for the density of states, spin-polarised): 33 s on 16 vCPUs (AMD EPYC).", "r²SCAN+SOC single point with density of states (20 atoms, 72 k-points, 576-point k-mesh for the density of states): 2.5 min on 16 vCPUs (AMD EPYC).", "Together these used 3.8 vCPU-hours."]}}